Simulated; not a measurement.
{"series": "Ions by the loss of X from Si(NiPr2)X2, in the gas", "what_changes": "the ligand X", "about": "These values are gathered from the members' own records, and the series may have further members that aren't given here. A pair of members is compared in the methods that have both. The methods disagree on it if two put it in opposite orders, each by more than any stated margin, and it's otherwise too close to tell if one is within that margin. Signs are counted likewise. A percentage is null where the mean size is within the margin. Agreement between methods doesn't show that they're right.", "quantities": [{"quantity": "the threshold at 0 K of dissociative attachment, with the electron on what is lost, in eV", "methods_and_checks": ["A threshold is the least energy that an electron has to bring for the parts at rest, with no barrier or resonance calculated, and a negative one means that the step gives out energy. Single points in PySCF, in a triple-zeta basis with diffuse functions (quadruple zeta for CCSD(T)), on ωB97X-D3(BJ) structures, with a shared spin–orbit shift and, unless the value is vertical, zero-point energy. A member may never have been made. Each ion has the lowest form that any start reached. Other isomers weren't searched for, and may lie lower. Thresholds of attachment aren't checked against measurements."], "members": [{"member": "e⁻ + SiH2(NiPr2) → SiH(NiPr2) + H⁻ (X = H)", "ωB97M-V": 1.27, "PBE0-D3(BJ)": 1.62, "r²SCAN-D4": 1.66, "B2GP-PLYP-D3(BJ)": 1.6, "CCSD(T)": 1.37}, {"member": "e⁻ + SiMe2(NiPr2) → SiMe(NiPr2) + CH3⁻ (X = Me)", "ωB97M-V": 1.91, "PBE0-D3(BJ)": 2.24, "r²SCAN-D4": 2.25, "B2GP-PLYP-D3(BJ)": 2.07}, {"member": "e⁻ + SiF2(NiPr2) → SiF(NiPr2) + F⁻ (X = F)", "ωB97M-V": 1.01, "PBE0-D3(BJ)": 1.29, "r²SCAN-D4": 1.47, "B2GP-PLYP-D3(BJ)": 1.15}, {"member": "e⁻ + SiCl2(NiPr2) → SiCl(NiPr2) + Cl⁻ (X = Cl)", "ωB97M-V": -0.96, "PBE0-D3(BJ)": -0.65, "r²SCAN-D4": -0.58, "B2GP-PLYP-D3(BJ)": -0.8}], "agreement": {"margin": 0.05, "all methods": {"on_each_member's_sign": {"agree": 4, "disagree": 0}, "on_each_pair's_order": {"agree": 6, "disagree": 0}}, "PBE0-D3(BJ) against ωB97M-V": {"on_each_member's_sign": {"agree": 4, "disagree": 0}, "on_each_pair's_order": {"agree": 6, "disagree": 0}, "mean_difference": 0.318, "mean_absolute_difference_as_percent_of_the_mean_size": 24.7, "mean_absolute_difference_in_changes_between_members_as_percent_of_their_mean_size": 2.6}, "r²SCAN-D4 against ωB97M-V": {"on_each_member's_sign": {"agree": 4, "disagree": 0}, "on_each_pair's_order": {"agree": 6, "disagree": 0}, "mean_difference": 0.392, "mean_absolute_difference_as_percent_of_the_mean_size": 30.5, "mean_absolute_difference_in_changes_between_members_as_percent_of_their_mean_size": 4.2}, "B2GP-PLYP-D3(BJ) against ωB97M-V": {"on_each_member's_sign": {"agree": 4, "disagree": 0}, "on_each_pair's_order": {"agree": 6, "disagree": 0}, "mean_difference": 0.197, "mean_absolute_difference_as_percent_of_the_mean_size": 15.3, "mean_absolute_difference_in_changes_between_members_as_percent_of_their_mean_size": 6.4}}}, {"quantity": "the threshold at 0 K of dissociative ionisation, in eV", "methods_and_checks": ["A threshold is the least energy that an electron has to bring for the parts at rest, with no barrier or resonance calculated, and a negative one means that the step gives out energy. Single points in PySCF, in a triple-zeta basis with diffuse functions (quadruple zeta for CCSD(T)), on ωB97X-D3(BJ) structures, with a shared spin–orbit shift and, unless the value is vertical, zero-point energy. A member may never have been made. Each ion has the lowest form that any start reached. Other isomers weren't searched for, and may lie lower. The check that follows covers only the members that are marked as within it. On 16 measured thresholds of dissociative ionisation (of halomethanes, three hydrides and three carbonyls), ωB97M-V is off by a mean of 0.25 eV (2.1%), which passes the limit of 3% that was set beforehand, as do its trends."], "members": [{"member": "e⁻ + SiH2(NiPr2) → SiH(NiPr2)⁺ + H + 2 e⁻ (X = H)", "ωB97M-V": 9.77, "PBE0-D3(BJ)": 9.73, "r²SCAN-D4": 9.76, "B2GP-PLYP-D3(BJ)": 9.7, "CCSD(T)": 9.84}, {"member": "e⁻ + SiMe2(NiPr2) → SiMe(NiPr2)⁺ + CH3 + 2 e⁻ (X = Me)", "ωB97M-V": 9.22, "PBE0-D3(BJ)": 9.21, "r²SCAN-D4": 9.05, "B2GP-PLYP-D3(BJ)": 9.11}, {"member": "e⁻ + SiF2(NiPr2) → SiF(NiPr2)⁺ + F + 2 e⁻ (X = F)", "ωB97M-V": 12.64, "PBE0-D3(BJ)": 12.67, "r²SCAN-D4": 12.85, "B2GP-PLYP-D3(BJ)": 12.84}], "agreement": {"margin": 0.05, "all methods": {"on_each_member's_sign": {"agree": 3, "disagree": 0}, "on_each_pair's_order": {"agree": 3, "disagree": 0}}, "PBE0-D3(BJ) against ωB97M-V": {"on_each_member's_sign": {"agree": 3, "disagree": 0}, "on_each_pair's_order": {"agree": 3, "disagree": 0}, "mean_difference": -0.00667, "mean_absolute_difference_as_percent_of_the_mean_size": 0.3, "mean_absolute_difference_in_changes_between_members_as_percent_of_their_mean_size": 2.0}, "r²SCAN-D4 against ωB97M-V": {"on_each_member's_sign": {"agree": 3, "disagree": 0}, "on_each_pair's_order": {"agree": 3, "disagree": 0}, "mean_difference": 0.01, "mean_absolute_difference_as_percent_of_the_mean_size": 1.2, "mean_absolute_difference_in_changes_between_members_as_percent_of_their_mean_size": 11.1}, "B2GP-PLYP-D3(BJ) against ωB97M-V": {"on_each_member's_sign": {"agree": 3, "disagree": 0}, "on_each_pair's_order": {"agree": 3, "disagree": 0}, "mean_difference": 0.00667, "mean_absolute_difference_as_percent_of_the_mean_size": 1.2, "mean_absolute_difference_in_changes_between_members_as_percent_of_their_mean_size": 9.1}}}, {"quantity": "the threshold at 0 K of dissociative attachment, with the electron on what remains, in eV", "methods_and_checks": ["A threshold is the least energy that an electron has to bring for the parts at rest, with no barrier or resonance calculated, and a negative one means that the step gives out energy. Single points in PySCF, in a triple-zeta basis with diffuse functions (quadruple zeta for CCSD(T)), on ωB97X-D3(BJ) structures, with a shared spin–orbit shift and, unless the value is vertical, zero-point energy. A member may never have been made. Each ion has the lowest form that any start reached. Other isomers weren't searched for, and may lie lower. Thresholds of attachment aren't checked against measurements."], "members": [{"member": "e⁻ + SiH2(NiPr2) → SiH(NiPr2)⁻ + H (X = H)", "ωB97M-V": 2.03, "PBE0-D3(BJ)": 2.01, "r²SCAN-D4": 2.05, "B2GP-PLYP-D3(BJ)": 2.1, "CCSD(T)": 2.02}, {"member": "e⁻ + SiMe2(NiPr2) → SiMe(NiPr2)⁻ + CH3 (X = Me)", "ωB97M-V": 2.21, "PBE0-D3(BJ)": 2.22, "r²SCAN-D4": 2.08, "B2GP-PLYP-D3(BJ)": 2.23}, {"member": "e⁻ + SiF2(NiPr2) → SiF(NiPr2)⁻ + F (X = F)", "ωB97M-V": 4.67, "PBE0-D3(BJ)": 4.61, "r²SCAN-D4": 4.8, "B2GP-PLYP-D3(BJ)": 4.8}], "agreement": {"margin": 0.05, "all methods": {"on_each_member's_sign": {"agree": 3, "disagree": 0}, "on_each_pair's_order": {"agree": 2, "disagree": 0, "too_close_to_tell": 1}}, "PBE0-D3(BJ) against ωB97M-V": {"on_each_member's_sign": {"agree": 3, "disagree": 0}, "on_each_pair's_order": {"agree": 3, "disagree": 0}, "mean_difference": -0.0233, "mean_absolute_difference_as_percent_of_the_mean_size": 1.0, "mean_absolute_difference_in_changes_between_members_as_percent_of_their_mean_size": 2.7}, "r²SCAN-D4 against ωB97M-V": {"on_each_member's_sign": {"agree": 3, "disagree": 0}, "on_each_pair's_order": {"agree": 2, "disagree": 0, "too_close_to_tell": 1}, "mean_difference": 0.00667, "mean_absolute_difference_as_percent_of_the_mean_size": 3.1, "mean_absolute_difference_in_changes_between_members_as_percent_of_their_mean_size": 9.8}, "B2GP-PLYP-D3(BJ) against ωB97M-V": {"on_each_member's_sign": {"agree": 3, "disagree": 0}, "on_each_pair's_order": {"agree": 3, "disagree": 0}, "mean_difference": 0.0733, "mean_absolute_difference_as_percent_of_the_mean_size": 2.5, "mean_absolute_difference_in_changes_between_members_as_percent_of_their_mean_size": 4.2}}}]}